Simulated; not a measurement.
{"formula": "Lu2Si2O7", "space_group": "P-1", "property": "band gap", "method": {"name": "HSE06, without phonons or spin–orbit coupling, but for the values that name the coupling", "program": "dft"}, "notes": ["Coordinates of k are in the reciprocal axes of the conventional cell."], "caution": "The crystal's structure or ground state is in some doubt; see the notes after the results.", "structure": {"cell": {"a": 6.533, "b": 6.555, "c": 11.895, "alpha": 94.22, "beta": 91.8, "gamma": 92.47}, "sites": [["Lu", "2i", 0.0457, 0.3269, 0.114], ["Lu", "2i", 0.1178, 0.0887, 0.3554], ["Lu", "2i", 0.3239, 0.8252, 0.111], ["Lu", "2i", 0.3678, 0.2128, 0.6355], ["Si", "2i", 0.1426, 0.6232, 0.3762], ["Si", "2i", 0.1572, 0.1484, 0.8863], ["Si", "2i", 0.3781, 0.722, 0.5936], ["Si", "2i", 0.4882, 0.6654, 0.8256], ["O", "2i", 0.0013, 0.3345, 0.9178], ["O", "2i", 0.0035, 0.9826, 0.8141], ["O", "2i", 0.0396, 0.2281, 0.5844], ["O", "2i", 0.0731, 0.4104, 0.3068], ["O", "2i", 0.2262, 0.9016, 0.6226], ["O", "2i", 0.228, 0.0816, 0.0083], ["O", "2i", 0.2797, 0.5702, 0.4881], ["O", "2i", 0.2907, 0.782, 0.3105], ["O", "2i", 0.3, 0.7047, 0.9075], ["O", "2i", 0.3496, 0.4859, 0.1238], ["O", "2i", 0.3535, 0.2114, 0.8168], ["O", "2i", 0.3881, 0.1329, 0.2145], ["O", "2i", 0.4013, 0.5615, 0.6941], ["O", "2i", 0.411, 0.1756, 0.4499]], "relaxed_in": "r²SCAN", "starting_structure": "a calculated one from the Open Quantum Materials Database"}, "values": {"band_gap_eV": 6.36, "gap_type": "indirect", "valence_top_at": "zone-boundary point k = (0, 0.5, −0.5)", "conduction_bottom_at": "Γ", "least_direct_gap_eV": 6.51, "least_direct_gap_at": "Γ", "band_gap_with_spin_orbit_eV": 6.34}, "measured": ["Measured on Lu2Si2O7 (C2/m): optical gap 7.15 eV (10 K, exciton peak in synchrotron VUV luminescence excitation)."], "ground_state": {"method": "r²SCAN", "program": "dft", "energy_above_hull_meV_per_atom": 31, "band_gap_eV": 5.24, "magnetic_order": "none"}, "notes_on_the_results": {"notes": ["The gap with spin–orbit coupling is HSE06's, less the 0.02 eV that the coupling takes from the gap in r²SCAN on this structure.", "The remaining notes are on the crystal's structure and ground state.", "The crystal lies 31 meV per atom above another structure of this formula, a measured one (COD 8100597) in space group C2/m."], "on_the_method": {"known_error": "In our tests on 19 crystals other than halides to which it gave over 6 eV, HSE06 missed the measured gap, mostly an edge of absorption, by 0.65 eV on average, and was usually too narrow."}}, "run_times": {"this_property": ["HSE06 single point with band energies (44 atoms, 12 k-points, bands at 6 k-points): 54 s on 16 vCPUs (AMD EPYC).", "r²SCAN+SOC single point with band energies (44 atoms, 18 k-points, with a search for the band edges over many further k-points): 50 s on 16 vCPUs (AMD EPYC).", "Together these used 28 vCPU-minutes.", "Of these, the runs added for a study of the band edges with spin–orbit coupling (methods run: r²SCAN+SOC) used 13 vCPU-minutes.", "A calculation may also rest on runs that weren't added for it."]}}